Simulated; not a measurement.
{"formula": "YFe2", "space_group": "Fd-3m", "property": "surface energy and work function", "of": {"face": "(1 0 0)", "termination": "half a plane of Fe, with Y at 0.92 Å beneath it as cut"}, "method": {"name": "r²SCAN on a slab", "program": "dft", "known_error": "In our r²SCAN tests on four faces of Fe and Ni, work functions were 0.25 to 1.0 eV too low, and Fe's mean surface energy matched measurement; other magnets' are untested."}, "notes": ["The slab was started in the crystal's magnetic order, and no other was tried at the face.", "The surface stress is rough: in our test on one face of a metal, it went from 0.8 to 1.9 N/m with the mesh and the thickness.", "The moments are sizes, for each element's outermost atoms, however deep those lie. Each is within a sphere whose radius is about 0.4 of its atom's shortest bond, so a change in that bond at the face changes the value by that alone.", "The cut leaves half of one plane on each side, and a face that ends in a whole plane can have very different values.", "The cut breaks 36.9 Y–Fe (3.05 Å), 14.8 Fe–Fe (2.60 Å) and 7.4 Y–Y (3.19 Å) bonds per nm², for the two new faces together.", "The slab is bare and stoichiometric. A learned potential (PET-OMat) chose its cut and starting positions, from which r²SCAN relaxed it. A reconstruction may have been missed, and no other thickness was tried.", "The remaining notes are on the crystal's structure and ground state.", "r²SCAN puts the magnetic metals Cr, Fe and Co too low in energy beside many of their compounds, so one that has been made can seem unstable, most of all where that element is among its competing phases.", "r²SCAN can give a metal moments that are too large, or that the real one lacks, and can choose the wrong order."], "structure": {"origin_choice": 2, "cell": {"a": 7.36}, "sites": [["Y", "8a", 0.125, 0.125, 0.125], ["Fe", "16d", 0.5, 0.5, 0.5]], "relaxed_in": "r²SCAN", "starting_structure": "a calculated one from the Materials Project", "slab": {"atoms": 36, "thickness_A": 11.0, "surface_cell": {"a": 5.2, "b": 10.41, "gamma": 90.0}}}, "values": {"surface_energy_J_per_m2": 1.48, "work_function_eV": 3.19, "tensile_surface_stress_averaged_over_directions_N_per_m": 1.4, "outer_atoms_move_out_from_slab_middle_A": {"Fe": -0.24}, "moment_within_spheres_of_topmost_atoms_μB": {"Fe": 2.89, "Y": 0.42}, "their_moment_within_spheres_in_the_crystal_μB": {"Fe": 2.58, "Y": 0.56}}, "ground_state": {"method": "r²SCAN", "program": "dft", "energy_above_hull_meV_per_atom": 56, "magnetic_order": "ferrimagnetic"}, "notes_on_the_results": {"notes": ["Another cut of this face gives 1.58 J/m², as the mean of its two sides.", "Another cut of this face gives 1.54 J/m²."]}, "run_times": {"this_property": ["The learned potential PET-OMat, first guess at the structure, which DFT may not use (6 atoms): 11 s on 4 vCPUs (Intel Xeon).", "The learned potential PET-OMat, screening and relaxations of candidate slabs, 3 runs (at most 96 atoms): from 30 s (1 face) to 2.4 min (7 faces) on 16 vCPUs (AMD EPYC), summing to 3.5 min.", "r²SCAN relaxation in a fixed cell, 7 runs (spin-polarised, cell with vacuum): from 26 s (18 atoms, 49 k-points, 4 steps) to 3.3 min (48 atoms, 20 k-points, 6 steps) on 16 vCPUs (AMD EPYC), summing to 11 min.", "r²SCAN single point, 11 runs (spin-polarised): from 36 s (18 atoms, 121 k-points, cell with vacuum) to 3.2 min (48 atoms, 48 k-points, cell with vacuum) on 16 vCPUs (AMD EPYC), summing to 18 min.", "r²SCAN single point, 3 runs (6 atoms, spin-polarised): from 89 s (1,936 k-points) to 3.3 min (2,200 k-points) on 4 vCPUs (AMD EPYC), summing to 6.5 min.", "Together these used 9.2 vCPU-hours.", "These runs were for 7 cuts of its faces together."]}}